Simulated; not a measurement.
{"title": "Diffusion of Sb through WC, by W vacancies", "series": ["Guests in WC, on the W site", "Sb in conducting carbides, on a metal's site"], "method": "Plane-wave PAW DFT in our DFT code, in a neutral periodic cell of the ideal crystal, of fixed size, at 0 K, with no zero-point energy or spin–orbit coupling. The learned potential PET-OMat-S 1.0 proposed starting structures, and gives none of the values. r²SCAN relaxed them with quicker settings: a 2×2×2 k-mesh, a smearing of 0.2 eV, coarser grids, larger cores for a host's late metals, and plane waves that fade out around 390 eV. r²SCAN's energies are single points at those structures, on a 6×6×6 mesh (interpolated from a coarser one) with that cutoff at 390 eV and a search for lower electronic and magnetic states, and are extrapolated from a smearing of 0.1 eV to none. PBEsol, RPBE and optB86b-vdW gave single points on the coarse mesh, with spin only where r²SCAN has moments and with those structures stretched to each one's own lattice, and take r²SCAN's correction for the mesh.", "search": "The potential found 21 forms and tried 91 paths between them. r²SCAN then made 16 relaxations, screened the saddles that could matter by single points, and made 8 climbing-image elastic bands, from bent starts. No saddle's vibrations were calculated. The search allows one vacancy, within 5.2 Å of the guest, and at most one host atom on a wrong site, so it leaves out clusters of vacancies. This is diffusion through the perfect lattice, while in a real film grain boundaries are often much faster.", "definitions": "The migration barrier is the highest saddle of the lowest path found on which the guest can travel without end, over the defect's lowest form. The pair has to travel as a whole, so the vacancy must also get round the guest, or leave it and come back. A binding energy is positive where the two attract. The activation energies are the highest saddle over the lone guest on its site, with and without the cost of making the vacancy, and hold at low temperature while few guests are paired. But where a vacancy costs less than the binding energy, most guests on these sites are paired in equilibrium, so the one with equilibrium vacancies counts from the pair, and equals the migration barrier. Clusters aren't allowed for. A guest that prefers another sort of site has to pay that difference too. A removed host atom goes to a reservoir at either of two limits. Each is where the host meets that pure element (body-centred cubic W; diamond) or, if that comes first, where the other element's vacancies cost nothing. Each method has its own limits, which are named as in r²SCAN. These are outer bounds, which ignore antisites, the host's other compounds and any that the guest would form. A relaxation volume is by how much the defect would swell the crystal at a fixed shape (which the bulk modulus also assumes), and directions are on the conventional cell's three axes.", "known_errors": "Against measurements, the main method's activation energies with equilibrium vacancies, taken at a pure element's chemical potential or midway between the two and not at these records' narrower limits, were 51% off on average (2.25 eV, and at worst 101% too high, for Mo in MoSi₂) for 10 cases in TiC, ZrC, NbC, NiAl, MoSi₂, TiSi₂, CoSi₂ and TiN, and 9 were too high. That misses our mark for the values. The other functionals erred alike. The cell's size and the search's limits explain a part. The rest, which wasn't tested, is probably that real samples are off stoichiometry, and diffuse by clusters of defects or along boundaries. So diffusion in a real film may be many decades faster. The barrier wasn't checked apart from the other terms. In tests, a final mesh 1.6 times as dense moved 9 barriers by 0.01 eV on average (0.4% of their size, and 0.03 eV at most), and 21 vacancies' formation energies by 0.03 eV on average (1.4% of their size, and 0.13 eV at most). Cells of twice the size moved 14 barriers by 0.09 eV on average (3.0% of their size, and 0.39 eV at most), and 12 vacancies' formation energies by 0.07 eV on average (2.3% of their size, and 0.29 eV at most). VASP in our DFT code's place moved 7 barriers by 0.01 eV on average (0.3% of their size, and 0.02 eV at most), and 4 vacancies' formation energies by 0.01 eV on average (0.3% of their size, and 0.02 eV at most). The search can miss a lower path or form. Of 53 routes that a test searched again, twice as hard and with other potentials, 4 ended with a saddle or a resting form over 0.1 eV lower, and 2 with one that much higher, by up to 23% of the barrier. Binding energies are less sure in proportion. The denser mesh moved 7 of them by 0.03 eV on average (9% of their size, and 0.06 eV at most), and the larger cells moved 10 by 0.04 eV (10%, and 0.14 eV at most).", "host": {"name": "WC", "structure": "WC type", "space_group": "P-6m2 (187)", "r²SCAN lattice constants, Å": [2.913, 2.913, 2.836], "r²SCAN bulk modulus, GPa": 404, "supercell": "128 sites, at least 11.34 Å from their images", "formation energy, eV per atom": {"r²SCAN": -0.23, "PBEsol": -0.25, "RPBE": -0.2, "optB86b-vdW": -0.25}, "r²SCAN mean Bader charges, e": {"W": 1.49, "C": -1.49}, "r²SCAN chemical potentials, in eV from the pure elements'": {"W-rich": {"W": 0.0, "C": -0.46}, "C-rich": {"W": -0.46, "C": 0.0}}}, "values": {"migration barrier, eV": {"r²SCAN": 4.06, "PBEsol": 4.22, "RPBE": 4.02, "optB86b-vdW": 4.12}, "vacancy's formation energy, eV": {"against pure W": {"r²SCAN": 6.5, "PBEsol": 6.75, "RPBE": 6.06, "optB86b-vdW": 6.54}, "W-rich": {"r²SCAN": 6.5, "PBEsol": 6.75, "RPBE": 6.06, "optB86b-vdW": 6.54}, "C-rich": {"r²SCAN": 6.04, "PBEsol": 6.26, "RPBE": 5.66, "optB86b-vdW": 6.05}}, "activation energy with equilibrium vacancies, eV": {"W-rich": {"r²SCAN": 9.93, "PBEsol": 10.23, "RPBE": 9.37, "optB86b-vdW": 9.92}, "C-rich": {"r²SCAN": 9.47, "PBEsol": 9.74, "RPBE": 8.97, "optB86b-vdW": 9.42}}, "binding energy of the lowest pair, eV": {"r²SCAN": 0.64, "PBEsol": 0.74, "RPBE": 0.71, "optB86b-vdW": 0.75}, "activation energy at a fixed concentration of vacancies, eV": {"r²SCAN": 3.43, "PBEsol": 3.48, "RPBE": 3.31, "optB86b-vdW": 3.38}, "r²SCAN binding energy of a pair 5.05 Å apart, partly with the quicker settings, eV": 0.1, "the path's highest hop that moves the guest": {"in which": "the guest moves 2.89 Å", "its top over the lowest pair, eV": {"r²SCAN": 1.0, "PBEsol": 1.12, "RPBE": 1.02, "optB86b-vdW": 1.03}}, "directions": "That barrier is for travel within the (0 0 1) plane or any equivalent. A vacancy that goes further than 5.2 Å from the guest wasn't tried, and might open more directions at that barrier.", "migration barrier in all three dimensions (an upper bound), eV": {"r²SCAN": 4.19, "PBEsol": 4.27, "RPBE": 4.05, "optB86b-vdW": 4.16}, "agreement": "r²SCAN, PBEsol, RPBE and optB86b-vdW put the migration barrier from 4.02 to 4.22 eV, a spread of 5% of r²SCAN's value."}, "rates": {"about": "Each is log₁₀ of a rate in s⁻¹, as ν exp(−E/kT) with that functional's energy. ν is 3.6 THz, the frequency in a sine-shaped well of the limiting hop's r²SCAN height, length and mass. That leaves out the entropy and the number of equivalent hops, which can add two or more decades, and an error of 0.1 eV is 0.75 decades at 400 °C.", "one pair's passages over the highest saddle": {"100 °C": {"r²SCAN": -42.3, "PBEsol": -44.4, "RPBE": -41.7, "optB86b-vdW": -43.1}, "400 °C": {"r²SCAN": -17.9, "PBEsol": -19.0, "RPBE": -17.5, "optB86b-vdW": -18.3}, "800 °C": {"r²SCAN": -6.5, "PBEsol": -7.3, "RPBE": -6.3, "optB86b-vdW": -6.8}}}, "the lowest form, in r²SCAN": {"form": "The guest is on a site of W, 0.08 Å from its centre. Empty site: W (2.8 Å from the guest).", "guest's nearest atoms' distances, Å": {"C": [2.37, 2.37, 2.37, 2.37, 2.37, 2.38], "W": [2.93, 2.94, 2.94, 2.94, 2.94, 2.94, 2.94]}, "guest's Bader charge, e": 1.16, "guest's Bader volume, Å³": 14.5, "guest's moment, μB": 0.0, "relaxation volume, Å³": 3.7, "atoms around the guest (x y z from it, Å)": "C 0.00 1.76 -1.58; C -1.53 -0.88 -1.58; C 1.53 -0.88 -1.58; C 0.00 1.93 1.38; C -1.67 -0.97 1.38; C 1.68 -0.97 1.38; W 0.00 0.00 -2.93; W -1.47 2.54 -0.08; W -2.93 0.00 -0.08; W 1.47 2.54 -0.08; W -1.47 -2.54 -0.08; W 2.94 0.00 -0.08; W 1.47 -2.54 -0.08"}, "the highest saddle, in r²SCAN": {"on a hop in which": "an atom of W moves 2.84 Å", "that atom's nearest atoms' distances, Å": {"C": [1.96, 1.96, 2.4, 2.4, 2.51, 2.51], "W": [2.47]}, "guest's nearest atoms' distances, Å": {"C": [2.26, 2.26, 2.32, 2.32, 2.35, 2.35], "W": [2.83, 2.86, 2.86, 2.92, 2.93]}, "guest's Bader charge, e": 1.44, "guest's Bader volume, Å³": 13.1, "guest's moment, μB": 0.0, "relaxation volume, Å³": 5.2, "atoms around the guest (x y z from it, Å)": "C 1.40 -0.88 -1.55; C 1.40 -0.88 1.55; C -1.55 -0.83 1.51; C -1.55 -0.83 -1.51; C -0.06 1.84 1.47; C -0.06 1.84 -1.47; W 1.40 -2.46 0.00; W -0.06 0.05 2.86; W -0.06 0.05 -2.86; W -1.51 -2.50 0.00; W -2.93 0.05 0.00; W 1.38 2.64 0.00; W -1.54 2.60 0.00"}, "path": {"about": "Energies here are r²SCAN's with the quicker settings, over form A, which is the lowest with the final ones. These hops can be repeated without end, and each round advances the guest by 2.52 Å along [1 -1 0] on average.", "forms": {"A": {"energy, eV": 0.0, "form": "The guest is on a site of W, 0.08 Å from its centre. Empty site: W (2.8 Å from the guest)."}, "B": {"energy, eV": 0.06, "form": "The guest is on a site of W, 0.08 Å from its centre. Empty site: W (2.9 Å from the guest)."}, "C": {"energy, eV": 0.54, "form": "The guest is on a site of W, 0.01 Å from its centre. Empty site: W (5.1 Å from the guest)."}, "D": {"energy, eV": 0.64, "form": "The guest is on a site of W, 0.02 Å from its centre. Empty site: W (5.0 Å from the guest)."}}, "hops": [{"from": "B", "to": "C", "in which": "an atom of W moves 2.84 Å", "top, eV": 4.06}, {"from": "C", "to": "B", "in which": "an atom of W moves 2.84 Å", "top, eV": 4.06}, {"from": "B", "to": "D", "in which": "an atom of W moves 2.84 Å", "top, eV": 3.89}, {"from": "D", "to": "B", "in which": "an atom of W moves 2.84 Å", "top, eV": 3.89}, {"from": "B", "to": "B", "in which": "the guest moves 2.89 Å", "top, eV": 1.02}]}, "run_times": ["r²SCAN relaxation of the perfect supercell, in our DFT code (128 atoms): 47 s on 16 vCPUs (AMD EPYC).", "r²SCAN single points at the full cutoff, on the fine mesh with a search for lower electronic states, and on the coarse mesh, in our DFT code, 2 runs (127 to 128 atoms): 577 to 744 s each on 16 vCPUs (AMD EPYC).", "single points in PBEsol, RPBE, optB86b-vdW, in our DFT code, 2 runs (127 to 128 atoms): 96 to 97 s each on 8 vCPUs (AMD EPYC).", "relaxations of a reference crystal or molecule in each functional, in our DFT code, 8 runs (1 to 8 atoms): 4 to 56 s each on 8 vCPUs (AMD EPYC).", "a search for forms and paths with the learned potential PET-OMat-S 1.0, which only proposes structures (127 atoms): 671 s on 8 vCPUs (Intel Xeon).", "a stretch of the search for the lowest path, which is many r²SCAN relaxations and elastic bands, in our DFT code (127 atoms): 227 s on one H100.", "r²SCAN single points at the full cutoff, on the fine mesh with a search for lower electronic states, and on the coarse mesh, in our DFT code, 7 runs (127 to 128 atoms): 25 to 37 s each on one H100.", "single points in PBEsol, RPBE, optB86b-vdW, in our DFT code, 2 runs (127 to 128 atoms): 20 to 52 s each on one H100.", "a search for single sites' forms with the learned potential PET-OMat-S 1.0, which only proposes structures, 2 runs (127 to 128 atoms): 39 to 351 s each on 4 vCPUs (AMD EPYC, Intel Xeon).", "r²SCAN relaxations of one site, in our DFT code, 2 runs (127 to 128 atoms): 47 to 95 s each on 8 vCPUs (AMD EPYC, Intel Xeon 6975P-C)."]}